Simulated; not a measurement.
{"formula": "GaS", "space_group": "P6_3/mmc", "property": "point defect", "of": {"defect": "F on S's site"}, "method": {"name": "r²SCAN+rVV10 supercell at one k-point, searched from several starting structures in PBEsol, corrected for its size, and set against HSE06's band edges", "program": "VASP 6.6.1, with our DFT code for the band edges and the permittivity, and pydefect 0.10.1 for the correction", "known_error": "Twenty donors' levels were 0.15 eV from measured ones on average, but the seven deeper than 0.1 eV were 0.4 off and the worst 1.4; formation energies were 0.5 eV off for Schottky and Frenkel pairs, nearly all in halides, and a like calculation of neutral oxygen vacancies was 0.8 eV off."}, "notes": ["Charges from +1 to −1 were calculated, in a supercell of 56 atoms whose images lie 9.5 Å apart. There, at one mean-value k-point, away from Γ, VASP relaxed nine defect structures with PBEsol, and then, with r²SCAN+rVV10, the best at each charge that the defect held. A relaxation stops, often at its first step in the second functional, once it is predicted to gain under 4 meV more in the first or 8 meV in the second, and that gain is counted. One that runs out of steps may have up to 50 meV left. The size correction (after Kumagai and Oba) uses a static permittivity of 5.3 to 9.4 by axis.", "F₂ is taken as no richer than at 1000 K and 1 bar, and all else is at 0 K.", "The remaining notes are on the crystal's structure and ground state.", "The gap in r²SCAN+rVV10 is typically 20 to 30% too narrow, by our tests."], "caution": "Some of these results are doubtful; see the notes after them.", "structure": {"cell": {"a": 3.579, "c": 15.566}, "sites": [["Ga", "4f", "1/3", "2/3", 0.1717], ["S", "4f", "1/3", "2/3", 0.6029]], "relaxed_in": "r²SCAN+rVV10", "starting_structure": "a measured one from the Crystallography Open Database"}, "values": {"host_band_gap_eV": 2.33, "stable_charges": [1, 0, -1], "transition_levels": [{"charges": "+1/0", "above_valence_band_eV": 1.21, "below_conduction_band_eV": 1.12}, {"charges": "0/-1", "above_valence_band_eV": 1.36, "below_conduction_band_eV": 0.97}], "formation_energy_with_fermi_level_at_valence_band_top_eV": {"+1": 0.55, "0": 1.76, "-1": 3.13}, "formation_energy_with_fermi_level_in_mid_gap_eV": 1.72, "growth_for_these_energies": {"favours_the_defect": "most", "chemical_potentials_from_elements_at_0_K_eV": {"F": -3.93, "S": -1.55}, "in_equilibrium_with": ["elemental Ga", "solid GaF₃ from the Materials Project"]}, "unpaired_electrons": {"+1": 0, "0": 1, "-1": 0}, "capture_of_a_carrier": {"charge_before": 0, "captures": "hole", "zero_phonon_line_eV": 1.21, "relaxation_energy_eV": 0.6, "mean_phonon_energy_meV": 24, "huang_rhys_factor": 24.6, "classical_barrier_to_nonradiative_capture_eV": 0.16, "emission_peak_if_radiative_eV": 0.62, "emission_width_at_300_K_eV": 0.43}}, "ground_state": {"method": "r²SCAN+rVV10", "program": "our DFT code", "energy_above_hull_meV_per_atom": 0, "magnetic_order": "none"}, "notes_on_the_results": {"notes": ["Aligned by the mean electrostatic potential, HSE06's valence-band top lies 0.29 eV below r²SCAN+rVV10's, and its conduction-band bottom 0.17 eV above r²SCAN+rVV10's, whose gap is 1.87 eV with the supercell's settings. Unless it is said below, a deep level stays put while those edges move, so its depth changes by that edge's shift.", "At a charge of +1, it has 3 Ga at 2.18 Å, where S had 3 Ga at 2.33 Å, and lies 0.6 Å off the site. At a charge of 0, with one unpaired electron and 41% of the atoms' spin on one Ga, it has 2 Ga at 1.98 to 2.01 Å, where S had 3 Ga at 2.33 Å (of which 1 Ga is now 2.79 Å away), and lies 0.7 Å off the site. At a charge of −1, it has 2 Ga at 1.88 to 2.24 Å, where S had 3 Ga at 2.33 Å (of which 1 Ga is now 2.85 Å away), and lies 0.8 Å off the site.", "At a charge of 0 the defect can capture a hole from the valence-band top, which frees 1.21 eV. The atoms then move, by 4.2 amu^½ Å in mass-weighted distance, and give 0.60 eV to phonons, so the emission peaks at 0.62 eV. Of that relaxation, 0.07 eV is the correction for the cell's size, mostly for the ions' polarisation beyond it. The motion and its forces are only those within the cell. By the forces that set off that motion, the phonons' mean energy is 24 meV, and so the Huang–Rhys factor is 25. That makes the band 0.28 eV wide at half its height in the cold, and 0.43 eV at 300 K. The two states' parabolas cross 0.16 eV up, which is the classical barrier to capture without light. Any error in HSE06's gap passes into these energies. Stiff modes rule the phonons' mean energy, so the Huang–Rhys factor is a lower bound. In our tests in GaN, this method's emission peaks were 0.15 to 0.9 eV too low.", "The charge 0 is stable by only 0.08 eV, which is within this method's error, so it may not be stable at all. Only the nearest neighbours are listed, so longer bonds may be left out."]}, "run_times": {"this_property": ["Our DFT code, r²SCAN single point, 2 runs (8 atoms): 5 s (98 k-points) and 7 s (363 k-points) on 4 vCPUs (AMD EPYC).", "Our DFT code, r²SCAN single point with band energies, 3 runs (8 atoms): from 6 s (98 k-points, bands at 8 k-points) to 8 s (98 k-points, bands at 53 k-points) on 4 vCPUs (AMD EPYC), summing to 21 s.", "Our DFT code, HSE06 single point with band energies (8 atoms, 98 k-points, bands at 2 k-points): 27 s on 16 vCPUs (AMD EPYC).", "Our DFT code, r²SCAN DFPT Γ-point phonons, permittivity and Born charges with their ground state (8 atoms, 128 k-points, further k-points of its own for the field's response): 23 s on 16 vCPUs (AMD EPYC).", "pydefect, finite-size charge corrections, 10 runs: 2 to 3 s each on 4 vCPUs (AMD EPYC), summing to 21 s.", "Its runs, timed or not, include those on the perfect crystal, and any on an element, but not those behind its hull of competing phases."]}}